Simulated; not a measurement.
{"formula": "Ba2Sr6RhPd", "space_group": "Fm-3m", "property": "electric field gradients and quadrupole couplings", "method": {"name": "r²SCAN", "program": "dft", "known_error": "In our tests on 74 crystals, none a known magnet or with a U, 83 quadrupole couplings lay typically 10% from the measured ones, but small ones can be far off, and in four salts with nearly degenerate d orbitals Fe's Mössbauer splittings were mostly 1.6 to 3 times too large."}, "notes": ["The gradients are for atoms at rest. Vzz is the tensor's principal value of largest size. A coupling is the size of eQVzz/h, for the isotope's tabulated quadrupole moment Q (Stone, IAEA, INDC(NDS)-0833, 2021).", "The gradients are those of the magnetic state, whose order, uneven filling of the orbitals or slight distortion can give a site a gradient or an asymmetry that the structure's symmetry forbids. Where it makes a site's atoms differ, the largest is given. An NQR line leaves out the hyperfine field of that order, which would split it.", "The remaining notes are on the crystal's structure and ground state.", "r²SCAN can give a metal moments that are too large, or that the real one lacks, and can choose the wrong order."], "caution": "The crystal's structure or ground state is in some doubt; see the notes after the results.", "values": {"sites": {"Ba": {"Vzz_1e21_V_per_m2": 0.0}, "Sr": {"Vzz_1e21_V_per_m2": -7.86, "asymmetry": 0.0, "Vzz_axis": "along ⟨100⟩ (along its bonds to Pd and Rh)", "isotope": "87Sr", "quadrupole_coupling_size_MHz": 57.9, "highest_NQR_line_MHz": 9.66}, "Rh": {"Vzz_1e21_V_per_m2": 0.0}, "Pd": {"Vzz_1e21_V_per_m2": 0.0}}}, "structure": {"cell": {"a": 12.216}, "sites": [["Ba", "8c", 0.25, 0.25, 0.25], ["Sr", "24e", 0.2459, 0, 0], ["Rh", "4a", 0, 0, 0], ["Pd", "4b", 0.5, 0.5, 0.5]], "relaxed_in": "r²SCAN", "starting_structure": "a calculated one from the Alexandria database"}, "ground_state": {"method": "r²SCAN", "program": "dft", "energy_above_hull_meV_per_atom": 42, "magnetic_order": "ferromagnetic", "kind_of_order_is_decided_in_this_method": false}, "notes_on_the_results": {"notes": ["Among the atoms of Sr, Vzz lies along 3 different directions.", "The remaining notes are on the crystal's structure and ground state.", "The magnetic order is undecided, since a rougher run with opposed spins, which are slight within the atomic spheres, ended near or below parallel spins and wasn't followed up."]}, "run_times": {"this_property": ["r²SCAN single point with electric field gradients, 2 runs (10 atoms, spin-polarised): 34 s (432 k-points) and 57 s (1,024 k-points) on 16 vCPUs (AMD EPYC)."]}}